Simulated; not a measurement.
{"formula": "FePt3O8", "space_group": "P6_3mc", "property": "band gap", "method": {"name": "HSE06, without phonons or spin–orbit coupling", "program": "dft", "known_error": "In our tests on 44 magnetic insulators of 3d metals, HSE06 missed the measured gap, mostly an edge of absorption, by 0.7 eV on average, and was usually too wide."}, "notes": ["HSE06 can hold up moments and open a false gap in a compound that is really a metal, as many with one d electron or a mixed valence are.", "HSE06 with spin–orbit coupling isn't set up here for magnets.", "Spin–orbit coupling, which is left out, may change this gap.", "The remaining notes are on the crystal's structure and ground state.", "Without a U, r²SCAN can turn an insulating oxide or halide with moments into a metal.", "r²SCAN can give a metal moments that are too large, or that the real one lacks, and can choose the wrong order."], "caution": "The crystal's structure or ground state is in some doubt; see the notes after the results.", "structure": {"cell": {"a": 6.112, "c": 8.683}, "sites": [["Fe", "2b", "1/3", "2/3", 0], ["Pt", "6c", 0.1678, 0.8322, 0.2964], ["O", "2a", 0, 0, 0.1852], ["O", "2b", "1/3", "2/3", 0.4096], ["O", "6c", 0.1625, 0.8375, 0.9113], ["O", "6c", 0.4769, 0.5231, 0.1676]], "relaxed_in": "r²SCAN", "starting_structure": "a calculated one from the Alexandria database"}, "values": {"band_gap_eV": 0.31, "gap_type": "direct", "valence_top_at": "Γ", "conduction_bottom_at": "Γ", "least_direct_gap_eV": 0.31, "band_gap_with_spin_orbit_eV": null}, "ground_state": {"method": "r²SCAN", "program": "dft", "energy_above_hull_meV_per_atom": 94, "band_gap_eV": 0.0, "band_gap_with_spin_orbit_eV": 0.0, "magnetic_order": "ferromagnetic"}, "notes_on_the_results": {"notes": ["Both edges belong to the majority spin.", "The remaining notes are on the crystal's structure and ground state.", "The Fe ions lie on a symmetry axis and, by a rough count from the net moment, may have their d level partly filled. Uniform strains that split it led to no clearly lower state, but no run started from a Jahn–Teller distortion that alternates from ion to ion. So r²SCAN could have missed a gap that needs such a distortion, or an order of the orbitals or charges."]}, "run_times": {"this_property": ["HSE06 single point with band energies, 2 runs (24 atoms, 75 k-points, spin-polarised): 4.1 min (bands at 3 k-points) and 4.9 min (bands at 12 k-points) on 16 vCPUs (AMD EPYC).", "PBEsol+U single point, 2 runs (24 atoms, 18 k-points, spin-polarised): 15 to 17 s each on 4 vCPUs (AMD EPYC).", "PBEsol+U search for the lowest filling of the orbitals (24 atoms, 18 k-points, spin-polarised, light settings): 25 s on 4 vCPUs (AMD EPYC).", "HSE06 single point with band energies (24 atoms, 75 k-points, bands at 12 k-points, spin-polarised): 8.2 min on 32 vCPUs (AMD EPYC).", "Together these used 6.8 vCPU-hours."]}}